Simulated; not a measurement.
{"formula": "Rb2BaNp2O7", "space_group": "I4/mmm", "property": "band gap", "method": {"name": "HSE06, without phonons or spin–orbit coupling", "program": "dft", "known_error": "We have no test on such magnets, and in our tests on four magnetic dioxides of actinides HSE06 missed the measured gap by 0.3 eV on average."}, "notes": ["HSE06 with spin–orbit coupling isn't set up here for magnets.", "Spin–orbit coupling, which is left out, splits a partly filled f shell, and may change this gap markedly.", "Coordinates of k are in the reciprocal axes of the conventional cell.", "The remaining notes are on the crystal's structure and ground state.", "A partly filled 5f shell has several states in r²SCAN, and a calculation can end in one that is up to 0.1 eV per atom above the lowest, with another gap and another ranking of the magnetic orders.", "The ground state's moments on neptunium are the spins alone, without the orbital moments that spin–orbit coupling brings. The real moments on neptunium, and their order, may be quite different, or they may vanish.", "r²SCAN puts the filled 5f levels of neptunium too high and the empty ones too low, so the real gap may be much wider than r²SCAN's, as it was by 1.5 to 2 eV in our tests of three dioxides.", "r²SCAN can choose the wrong magnetic order, or give one to a crystal that really has none."], "caution": "The crystal's structure or ground state is in some doubt; see the notes after the results.", "values": {"band_gap_eV": 2.54, "gap_type": "indirect", "valence_top_at": "Γ", "conduction_bottom_at": "zone-boundary point k = (0.5, 0.5, 0)", "least_direct_gap_eV": 3.0, "least_direct_gap_at": "zone-boundary point k = (0, 0, 1)", "band_gap_with_spin_orbit_eV": null}, "structure": {"cell": {"a": 4.387, "c": 22.496}, "sites": [["Rb", "4e", 0, 0, 0.1903], ["Ba", "2a", 0, 0, 0], ["Np", "4e", 0, 0, 0.4042], ["O", "2b", 0, 0, 0.5], ["O", "4e", 0, 0, 0.3174], ["O", "8g", 0, 0.5, 0.0872]], "relaxed_in": "r²SCAN", "starting_structure": "a calculated one from the Alexandria database"}, "ground_state": {"method": "r²SCAN", "program": "dft", "energy_above_hull_meV_per_atom": 9, "band_gap_eV": 0.63, "band_gap_with_spin_orbit_eV": 0.42, "magnetic_order": "antiferromagnetic"}, "notes_on_the_results": {"notes": ["The remaining notes are on the crystal's structure and ground state.", "A distortion to a lower symmetry strains the crystal by up to 0.5% and shifts atoms by up to 0.04 Å, which is averaged out in the structure that is given."]}, "run_times": {"this_property": ["HSE06 single point with band energies, 2 runs (12 atoms, 35 k-points, bands at 6 k-points, spin-polarised): 6.4 to 9.6 min each on 16 vCPUs (Intel Xeon).", "PBEsol+U single point, 2 runs (12 atoms, 20 k-points, spin-polarised): 25 to 46 s each on 4 vCPUs (Intel Xeon).", "PBEsol+U search for the lowest filling of the orbitals (12 atoms, 20 k-points, spin-polarised, light settings): 73 s on 4 vCPUs (Intel Xeon).", "Together these used 4.4 vCPU-hours."]}}